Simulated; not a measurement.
{"formula": "La6Ir2AsSe3", "space_group": "C2/m", "property": "Mössbauer parameters", "of": {"nucleus": "193Ir"}, "method": {"name": "r²SCAN+rVV10", "program": "our DFT code", "known_error": "These runs use's own PAW data, which differ from the ground state's."}, "notes": ["Spin–orbit coupling is left out, which can move the gradients at and beside Ir. In our tests it moved some heavy elements' by next to nothing, and Bi's in Bi₂Se₃ by over half.", "Where the asymmetry is near 1, the signs and Vzz's axis say little."], "structure": {"cell": {"a": 18.849, "b": 4.231, "c": 8.785, "beta": 105.6}, "sites": [["La", "4i", 0.1674, 0, 0.1056], ["La", "4i", 0.1739, 0, 0.5723], ["La", "4i", 0.4895, 0, 0.7488], ["Ir", "4i", 0.3321, 0, 0.6657], ["As", "2a", 0, 0, 0], ["Se", "2c", 0, 0, 0.5], ["Se", "4i", 0.3387, 0, 0.1629]], "relaxed_in": "r²SCAN+rVV10", "starting_structure": "a calculated one from the Alexandria database"}, "values": {"sites": {"Ir": {"isomer_shift_mm_per_s": 3.81, "quadrupole_splitting_mm_per_s": 2.28, "Vzz_1e21_V_per_m2": 13.2, "asymmetry": 0.86, "Vzz_axis": "at 20° to its shortest bond (to La)"}}}, "ground_state": {"method": "r²SCAN+rVV10", "program": "our DFT code", "energy_above_hull_meV_per_atom": 19, "magnetic_order": "none"}, "repeats": [{"of": "a Mössbauer calculation", "report": ["Mössbauer parameters of ¹⁹³Ir, by VASP in r²SCAN+rVV10, for the crystal at rest and without moments. Every atom is held where it was in our DFT code's calculation of the quadrupole splitting.", "Ir: quadrupole splitting +2.35 mm/s, from Vzz = +13.5 at 22° to its shortest bond (to La) and η = 0.92 (a coarser mesh of k-points changes it by 0.12 mm/s).", "Vzz is in 10²¹ V/m², and the splitting is for Q = +751 mb.", "Spin–orbit coupling is left out, which can move the gradients at and beside Ir.", "By ABINIT in r²SCAN, with every atom held where it was in our DFT code's calculation, the isomer shift of ¹⁹³Ir is +3.61 mm/s at Ir. ABINIT freezes the core electrons, so it has a straight-line calibration of its own, which misses 7 measured sites by 0.18 mm/s on average.", "ABINIT's shift is for our DFT code's structure, and comes from a line of its own, fitted to nearly the same measured crystals. It leaves out the dispersion correction. The number of sites follows from the structure, which the repeat holds, so it isn't checked.", "In our repeats of about 150 crystals, VASP's gradients of over 10²¹ V/m² at Os to Hg differed in size from those of our DFT code by a median 19%, and were the larger four times in five."]}], "notes_on_the_results": {"notes": ["The parameters are for atoms at rest. Velocities are for the γ ray of 73 keV. The splitting has the sign of eQVzz, for the ground level's tabulated quadrupole moment Q of +751 mb (Stone, IAEA, INDC(NDS)-0833, 2021).", "At Ir, a coarser mesh of k-points changes the quadrupole splitting by 0.11 mm/s.", "By Löwdin's projections in our DFT code, Ir's d orbitals hold 8.18 electrons, and dxy + dx²−y² − (dxz + dyz)/2 − dz² is +0.04, with z along the axis of Vzz. These counts move charge from anions to cations, so they compare only between sites with like neighbours, and to about 0.03 electron. A positive imbalance makes Vzz more positive, but uneven p orbitals, which aren't counted, often outweigh it.", "The isomer shift is against Ir metal, from the density at the nucleus by a straight line that is fitted to the measured shifts of 7 sites. So few sites make the known error itself unsure, and five of them are complex ions, which we calculated in salts of our own choice."]}, "run_times": {"this_property": ["Our DFT code, r²SCAN+rVV10 single point with electric field gradients (12 atoms, 600 k-points): 59 s on 16 vCPUs (Intel Xeon).", "Our DFT code, r²SCAN+rVV10 single point with electric field gradients on a coarser k-mesh as a check (12 atoms, 288 k-points): 2.9 min on 4 vCPUs (Intel Xeon).", "Our DFT code, r²SCAN+rVV10 single point (12 atoms, 288 k-points): 27 s on 16 vCPUs (AMD EPYC).", "Together these used 35 vCPU-minutes."]}}